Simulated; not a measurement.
{"formula": "CuBr", "space_group": "F-43m", "property": "the optical frequencies, with the atoms that move in each", "method": {"name": "lattice dynamics at Γ, starting from the crystal as relaxed in r²SCAN+rVV10", "program": "our DFT code", "run_in": "r²SCAN+rVV10", "as_run": ["Our DFT code calculated the vibrations at Γ from displacements in r²SCAN+rVV10, for the relaxed crystal."], "in_general": "The harmonic frequencies at the zone centre of the primitive cell are calculated in the ground state's own method and magnetic order, for a metal or an insulator. They leave out the longitudinal shift, anharmonicity and the rest of the zone, so they can't show that a crystal is stable. Against 15 or more crystals' measurements, r²SCAN's and HSE06's highest frequency was typically 2 or 3% off, more if soft. Our DFT code gives the force constants, or VASP the forces on displaced atoms, from which our own scripts take them. The scripts impose the crystal's symmetry and the acoustic sum rule, and find the modes."}, "notes": ["Our DFT code calculated the vibrations at Γ from displacements in r²SCAN+rVV10, for the relaxed crystal."], "structure": {"cell": {"a": 5.617}, "sites": [["Cu", "4a", 0, 0, 0], ["Br", "4c", 0.25, 0.25, 0.25]], "relaxed_in": "r²SCAN+rVV10", "starting_structure": "a measured one from the Crystallography Open Database"}, "values": {"lowest_optical_vibration_at_Γ_in_cm⁻¹": 141, "highest_vibration_at_Γ_without_the_longitudinal_shift_in_cm⁻¹": 141}, "notes_on_the_results": {"notes": ["Optical vibrations at Γ in cm⁻¹: 141 (×3). Its kinetic energy is 56% Cu and 44% Br. In a polar crystal these are the transverse frequencies.", "Each element's frequency in cm⁻¹, if one of its atoms moved in every primitive cell, all in step, with the other atoms held, as a root mean square over sites and directions: Cu 105 and Br 94. That leaves out the forces between an atom and its own copies, the nearest 4.0 Å away, so an atom that moved alone could be far faster. The root mean square of all the frequencies at Γ, with the three acoustic ones as zero, is 100 cm⁻¹."]}, "run_times": {"this_calculation": ["Our DFT code, r²SCAN+rVV10 finite-difference Γ-point phonons with their ground state (2 atoms, 8×8×8 k-mesh): 46 s on 4 vCPUs (Intel Xeon)."]}}